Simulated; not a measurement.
{"formula": "Mn2BiTe", "space_group": "P-6m2", "property": "relaxed structure and formation energy", "method": {"name": "r²SCAN", "program": "our DFT code", "known_error": "On magnetic metals in our tests, it missed measured formation enthalpies by 0.08 eV per atom and volumes by 2% on average. Its competing phases and elements may have used any of our builds. Put on one zero, their energies agreed within 0.13 meV per atom in nine of ten, but about one magnetic run in fifty ended in another state."}, "notes": ["A learned potential took the relaxation's first steps, and DFT finished it. No distortion of lower symmetry was looked for, except any that an order of spins or orbitals brings, so the crystal may be unstable against one.", "The values with spin–orbit coupling rest on a further run, with no atom moved and the spins started along c. All the others leave it out. In our tests on six compounds, our DFT code and VASP differed by 0.01 eV per atom on average in the coupling's effect on the formation energy.", "The hull is built from a list of measured and predicted phases of these elements, in the same method. Most of those were relaxed by a learned potential and then loosely by DFT, which in a few left the potential's cell as it was.", "In our tests the cohesive energies of 22 transition metals missed by 0.4 eV per atom on average, and a compound carries its elements' errors in proportion.", "Without spin–orbit coupling, which lowers free atoms of Tl, Pb, Bi and Po, the cohesive energy is too high.", "The states at the Fermi level are averaged over about 0.1 eV.", "Our list of phases has no other structure of this formula, so none was compared.", "r²SCAN can give a metal moments that are too large, or that the real one lacks, and can choose the wrong order.", "r²SCAN's large moments on Mn made several metals' volumes over 5% too large in our tests."], "structure": {"cell": {"a": 4.073, "c": 6.833}, "sites": [["Mn", "2g", 0, 0, 0.2576], ["Bi", "1c", "1/3", "2/3", 0], ["Te", "1f", "2/3", "1/3", 0.5]], "relaxed_in": "r²SCAN", "before_relaxation": {"source": "a guess, made by putting other elements into a known structure and scaling its cell", "space_group": "P-6m2", "cell": {"a": 4.175, "c": 6.199}, "sites": [["Mn", "2g", 0, 0, 0.2427], ["Bi", "1c", "1/3", "2/3", 0], ["Te", "1f", "2/3", "1/3", 0.5]]}}, "values": {"formation_energy_eV_per_atom": -0.227, "energy_above_hull_meV_per_atom": 99, "cohesive_energy_eV_per_atom": 2.98, "band_gap_eV": 0.0, "states_at_fermi_level_per_eV_per_atom": 0.26, "unenhanced_sommerfeld_coefficient_mJ_per_K2_per_mol_of_atoms": 0.61, "density_g_per_cm3": 7.55, "volume_Å3_per_atom": 24.55, "magnetic_order": "antiferromagnetic", "kind_of_order_is_decided_in_this_method": true, "net_moment_μB_per_formula_unit": 0.0, "formation_energy_with_spin_orbit_eV_per_atom": -0.214, "band_gap_with_spin_orbit_eV": 0.0, "states_at_fermi_level_with_spin_orbit_per_eV_per_atom": 0.24, "dimensions_of_bonding": 3, "is_polar": false, "nearest_neighbours_Å": {"Mn–Te": 2.88, "Mn–Bi": 2.94}, "neighbours": {"Mn": "3 Te at 2.88 Å and 3 Bi at 2.94 Å", "Bi": "6 Mn at 2.94 Å [trigonal prism]", "Te": "6 Mn at 2.88 Å [TeMn₆ trigonal prism]"}, "shortest_distances_of_other_pairs_Å": {"Mn–Mn": 3.31}, "lowest_mixture_of_other_formulas": [{"formula": "MnBi", "space_group": "P6_3/mmc", "share_of_atoms": 0.5, "formation_energy_eV_per_atom": -0.045, "structure_is_from": "the Materials Project"}, {"formula": "MnTe", "space_group": "P4/nmm", "share_of_atoms": 0.5, "formation_energy_eV_per_atom": -0.607, "structure_is_from": "our own calculations"}], "energy_above_that_mixture_meV_per_atom": 99}, "notes_on_the_results": {"notes": ["Through its 3 Te, Mn shares a face with 1 Mn, and corners with 12 Mn (Mn–Te–Mn 90 to 132°). That count leaves out Bi.", "The formation energy is relative to antiferromagnetic δ-Mn (lower in r²SCAN than its usual form), rhombohedral Bi and trigonal Te.", "The MnTe in the mixture lies 49 meV per atom below its usual form, which is in space group P6_3/mmc (COD 1537607).", "Its electrons could fill whole bands, but these overlap the next by at least 1.48 eV."]}, "run_times": {"relaxation_and_ground_state": ["The learned potential PET-OMat, first guess at the structure, which DFT may not use (4 atoms): 10 s on 4 vCPUs (AMD EPYC).", "Our DFT code, r²SCAN single point, 25 runs (spin-polarised): from 8 s (4 atoms, 144 k-points) to 23 s (8 atoms, 300 k-points, light settings) on 4 vCPUs (AMD EPYC), summing to 5.6 min.", "Our DFT code, r²SCAN single point, 3 runs (spin-polarised): from 14 s (8 atoms, 450 k-points) to 23 s (16 atoms, 216 k-points, light settings) on 16 vCPUs (AMD EPYC), summing to 52 s.", "Our DFT code, r²SCAN relaxation, 2 runs (4 atoms, spin-polarised): 21 s (486 k-points, 6 steps) and 31 s (567 k-points, 8 steps) on 4 vCPUs (AMD EPYC).", "Our DFT code, r²SCAN relaxation, 4 runs (spin-polarised): from 11 s (8 atoms, 243 k-points, 7 steps) to 24 s (8 atoms, 180 k-points, 6 steps) on 16 vCPUs (AMD EPYC), summing to 69 s.", "Our DFT code, r²SCAN single point with band energies (8 atoms, 1,280 k-points, bands at 108 k-points, spin-polarised): 30 s on 16 vCPUs (AMD EPYC).", "Our DFT code, r²SCAN single point with density of states (8 atoms, 147 k-points, 1,176-point k-mesh for the density of states, spin-polarised): 17 s on 16 vCPUs (AMD EPYC).", "Our DFT code, r²SCAN+SOC single point with density of states (8 atoms, 147 k-points, 1,176-point k-mesh for the density of states): 23 s on 16 vCPUs (AMD EPYC).", "Together these used 78 vCPU-minutes."]}}